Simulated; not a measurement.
{"formula": "HfZrS", "space_group": "C2/m", "property": "plasma frequency and Fermi velocity", "method": {"name": "r²SCAN", "program": "The DFT code and BoltzTraP2 26.3.1", "known_error": "In our tests on 28 metals, its plasma frequencies missed the measured ones by 13% in the median and were mostly too high, most of all in the magnets Fe and FeSn, at 1.7 and 2.6 times the measured."}, "notes": ["BoltzTraP2 interpolated the bands from 1334 irreducible k-points. The sums over the Fermi surface are at 300 K, without spin–orbit coupling. The plasma frequency is Drude's, unscreened. All electrons are taken to have one mean free path λ, which isn't calculated. Correlations that make electrons heavier are left out."], "structure": {"cell": {"a": 12.856, "b": 3.476, "c": 6.02, "beta": 117.93}, "sites": [["Hf", "4i", 0.1048, 0, 0.4386], ["Zr", "4i", 0.3934, 0, 0.0601], ["S", "4i", 0.2511, 0, 0.2558]], "relaxed_in": "r²SCAN", "starting_structure": "a calculated one from the Alexandria database"}, "values": {"plasma_frequency_eV": 3.14, "rms_fermi_velocity_1e5_m_per_s": 5.32, "resistivity_times_mean_free_path_1e-16_ohm_m2": 28.9, "lowest_plasma_frequency_eV": 2.65, "highest_plasma_frequency_eV": 3.93, "resistivity_times_mean_free_path_along_best_axis_1e-16_ohm_m2": 20.7, "resistivity_times_mean_free_path_along_worst_axis_1e-16_ohm_m2": 36.1}, "ground_state": {"method": "r²SCAN", "program": "dft", "energy_above_hull_meV_per_atom": 48, "magnetic_order": "none"}, "notes_on_the_results": {"notes": ["The plasma frequency is 3.93 eV at 5° from the normal to the bc plane and 2.65 across that direction, with a root mean square of 3.14. On their own k-mesh, these sums have 0.26 states per eV and atom at the Fermi level.", "The resistivity times λ is 20.7 × 10⁻¹⁶ Ω m² at 2° from the normal to the bc plane, 36.0 at 2° from c and 36.1 along b, with a harmonic mean of 28.9."]}, "run_times": {"this_property": ["r²SCAN single point with band energies (6 atoms, 384 k-points, bands at 176 k-points): 22 s on 4 vCPUs (AMD EPYC).", "r²SCAN single point with band energies, 4 runs (6 atoms, 384 k-points): from 11 s (bands at 320 k-points) to 16 s (bands at 463 k-points) on 16 vCPUs, summing to 52 s.", "BoltzTraP2, band interpolation and Boltzmann transport, 3 runs (6 atoms): from 5 s (5 bands, 176 irreducible k-points) to 10 s (6 bands, 1,334 irreducible k-points) on 4 vCPUs (Intel Xeon), summing to 20 s.", "Together these used 17 vCPU-minutes."]}}